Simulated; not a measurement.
{"formula": "Cr2PdPt9", "space_group": "P4/mmm", "property": "magnetocrystalline anisotropy and orbital moments", "method": {"name": "r²SCAN with spin–orbit coupling, in the projected form, by second variation, summed by tetrahedra", "program": "dft", "known_error": "On 20 ferromagnetic metals in our tests, given their measured structures and orders, it had the measured easy direction for 16 and the anisotropy constant within a factor of two for 10, but another order can reverse its sign. r²SCAN has no unique form for spins that can tilt. On 60 random magnets with small cells, in the DFT code but with smearing, older PAW data and coarser k-meshes, the spin–orbit part in its multicollinear form, which we trust less, differed from the projected form's by a median of 21%, and had the other sign for 6. In the projected form, second variation came within 10% of self-consistent runs for 56 of the 58 of those that had both."}, "notes": ["With so heavy an element, second variation can be a third off a self-consistent result.", "The anisotropy is for 0 K, and includes the dipolar energy. We haven't tested the orbital moments against measurements.", "The remaining notes are on the crystal's structure and ground state.", "r²SCAN puts the magnetic metals Cr, Fe and Co too low in energy beside many of their compounds, so one that has been made can seem unstable, most of all where that element is among its competing phases.", "r²SCAN can give a metal moments that are too large, or that the real one lacks, and can choose the wrong order."], "values": {"anisotropy_constant_MJ_per_m3": -0.25, "anisotropy_energy_meV_per_magnetic_atom": -0.14, "easy_plane_at_right_angles_to": "c", "direction_is_clear_of_the_k_point_error": false, "orbital_moments_μB": {"spins along c": {"Cr": 0.116, "Pd": 0.002}, "spins along a": {"Cr": 0.125, "Pd": -0.004}}}, "structure": {"cell": {"a": 3.908, "c": 11.747}, "sites": [["Cr", "2g", 0, 0, 0.3321], ["Pd", "1a", 0, 0, 0], ["Pt", "1c", 0.5, 0.5, 0], ["Pt", "2e", 0, 0.5, 0.5], ["Pt", "2h", 0.5, 0.5, 0.3354], ["Pt", "4i", 0, 0.5, 0.1713]], "relaxed_in": "r²SCAN", "starting_structure": "a calculated one from the Alexandria database"}, "ground_state": {"method": "r²SCAN", "program": "dft", "energy_above_hull_meV_per_atom": 3, "magnetic_order": "antiferromagnetic"}, "notes_on_the_results": {"notes": ["In the calculated order, spins are opposed in all of the Cr–Cr pairs at 3.91 Å and in all at 3.94 Å. The real crystal's pattern can be another.", "Spin–orbit coupling is added to the collinear state by second variation. In r²SCAN the spin moments within atomic spheres are Cr ±3.14, Pd ±0.25 μB.", "The spins come out lying in the plane at right angles to c. Along c they cost 0.139 meV per magnetic atom more, so K = −0.249 MJ/m³, to within about 0.243 from the k-points and how they are summed. K is too near its error, so which direction is easier isn't settled.", "In meV per magnetic atom, the energy along a less that along c is made of −0.173 from spin–orbit coupling in second variation with smearing, +0.024 from removing the smearing and +0.010 from the dipolar fields between the atoms (without a sample's shape). Half the change in each element's spin–orbit energy is Cr −0.003, Pd −0.360, Pt −0.069. That splits what two elements cause together equally between them, and would add up to the first part if second order were exact. Here the shares add up to −0.433, which is far from it, so they are at best a rough guide to which element causes the anisotropy.", "Orbital moments are means over a site's atoms, projected on orthogonalised (Löwdin) atomic orbitals, in second variation, and positive where parallel to the atom's spin.", "The dipolar part is summed over the spin density of the run without spin–orbit coupling. It leaves out each atom's field on itself, taking an atom to be all the points that lie nearest to it. With touching spheres as the atoms, it would be +0.009 meV per magnetic atom, in place of +0.010.", "In its projected form, r²SCAN sees the spin density only along the direction that is being tested, so a tilt of the spins away from that direction has no exchange field.", "By the DFT code's own check, second variation's spin–orbit part may be off even in sign, through terms of higher order in the coupling or too coarse a k-mesh.", "The finest k-mesh has 3,969 points. The directions' energies are summed on it by tetrahedra, which have no smearing but converge more slowly with the k-mesh. The density, the spin and orbital moments and the elements' shares have a Gaussian smearing of 0.1 eV. The PAW data and the cutoff, of 627 eV, are the defaults of the DFT code."]}, "run_times": {"this_property": ["r²SCAN single point (24 atoms, 147 k-points, spin-polarised): 2.6 min on 8 vCPUs (Intel Xeon).", "NumPy and SciPy, dipolar sum over the spin density: 32 s on 8 vCPUs (Intel Xeon).", "r²SCAN single point with force-theorem magnetic anisotropy, continued from the converged state, 2 runs (24 atoms, 147 k-points, spin-polarised): 12 min (1,176-point k-mesh for the non-self-consistent bands) and 22 min (3,969-point k-mesh for the non-self-consistent bands) on 8 vCPUs (Intel Xeon).", "Together these used 5.0 vCPU-hours."]}}